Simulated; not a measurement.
{"formula": "Sr4Nb2O9", "space_group": "P6_3/m", "property": "point defect", "of": {"defect": "Ti on Nb's site"}, "method": {"name": "HSE06 supercell at one k-point, with the atoms held where r²SCAN left them after a search in PBEsol, and corrected for its size", "program": "VASP 6.6.1, with our DFT code for the band gap and the permittivities, and pydefect 0.10.1 for the correction", "known_error": "Only two deep acceptors' levels were checked, which were 0.06 and 0.13 eV deeper than measured."}, "notes": ["Charges from +1 to −1 were calculated, in a supercell of 90 atoms whose images lie 10.2 Å apart. There, at one mean-value k-point, away from Γ, VASP relaxed nine defect structures with PBEsol, and then, with r²SCAN, the best at each charge that the defect held. A relaxation stops, often at its first step in the second functional, once it is predicted to gain under 4 meV more in the first or 8 meV in the second, and that gain is counted. One that runs out of steps may have up to 50 meV left. The size correction (after Kumagai and Oba) uses a static permittivity of 16.5 to 19.6 by axis. Of two sites it is on the one that is lowest at a charge of −1, by 0.00 eV in PBEsol. Its other charges were started only there, and on another site its levels may differ.", "Where Ti has a partly filled d or f shell, its levels are less sure, since its structures and spins are r²SCAN's, and a hybrid too can misplace such a shell.", "This Ti has no valence electron left to give once the defect's charge is −1, so at +1 the further holes are on the host's atoms, some of which may have formed a new bond. Only the nearest neighbours are listed, so longer bonds may be left out.", "In such a compound of Nb, HSE06's gap may be too wide as well as too narrow, and the levels' depths err with it.", "The remaining notes are on the crystal's structure and ground state.", "In a wide-gap oxide of Ti, V, Nb, Ta, Mo or W, the gap in r²SCAN is typically 0 to 15% below the measured edge of absorption, by our tests."], "values": {"host_band_gap_eV": 5.42, "stable_charges": [1, -1], "transition_levels": [{"charges": "+1/-1", "above_valence_band_eV": 1.47, "below_conduction_band_eV": 3.95}]}, "structure": {"cell": {"a": 5.883, "c": 15.692}, "sites": [["Sr", "2a", 0, 0, 0.25], ["Sr", "2b", 0, 0, 0], ["Sr", "4f", "1/3", "2/3", 0.1389], ["Nb", "4f", "1/3", "2/3", 0.6542], ["O", "6h", 0.448, 0.0374, 0.25], ["O", "12i", 0.0826, 0.3501, 0.6032]], "relaxed_in": "r²SCAN", "starting_structure": "a calculated one from the Materials Project"}, "ground_state": {"method": "r²SCAN", "program": "our DFT code", "energy_above_hull_meV_per_atom": 0, "magnetic_order": "none"}, "notes_on_the_results": {"notes": ["VASP then ran HSE06 on three of the defect's structures and on the perfect cell, with the atoms held. Those are the states that were stable in r²SCAN or might become so, and the hybrid hasn't tested any other charge. The valence-band top is the perfect cell's highest level, moved by r²SCAN's step from its k-point to the true top, and the gap of 5.4 eV is HSE06's by our DFT code.", "As the Fermi level rises through the gap, the defect's charge goes from +1 to −1. (+1/−1) lies 1.47 eV above the valence-band top and 3.95 eV below the conduction-band bottom. It takes more than one electron at once (negative U), and there the charge 0 lies 0.20 eV higher.", "Counting from the valence-band top, the study from r²SCAN's energies, in the same gap, has (+1/−1) at 1.36 eV.", "At a charge of −1, it has 6 O at 1.84 to 2.25 Å, where Nb had 6 O at 1.88 to 2.17 Å. At a charge of +1, it has 5 O at 1.77 to 2.02 Å, where Nb had 6 O at 1.88 to 2.17 Å, and lies 0.4 Å off the site, and one O atom has moved 1.1 Å off its site.", "The remaining notes are on the crystal's structure and ground state.", "The crystal's relaxation began in space group P-1 with 30 atoms in the primitive cell, and ended within 0.03 Å of the higher symmetry of space group P6_3/m."]}, "run_times": {"this_property": ["Our DFT code, r²SCAN single point, 2 runs (30 atoms): 16 s (24 k-points) and 48 s (112 k-points) on 16 vCPUs (Intel Xeon).", "Our DFT code, HSE06 single point with band energies (30 atoms, 16 k-points, bands at 1 k-point): 4.0 min on 16 vCPUs (Intel Xeon).", "Our DFT code, r²SCAN single point with band energies (30 atoms, 50 k-points, bands at 4 k-points): 13 s on 16 vCPUs (Intel Xeon).", "Our DFT code, r²SCAN DFPT Γ-point phonons, permittivity and Born charges with their ground state (30 atoms, 24 k-points, 32-point k-mesh for the field's response in a reduced basis): 37 min on 16 vCPUs (Intel Xeon).", "pydefect, finite-size charge corrections, 10 runs: 2 to 3 s each on 4 vCPUs (AMD EPYC), summing to 24 s.", "Its runs, timed or not, include those on the perfect crystal, and the semilocal search for the defect's structures."]}}